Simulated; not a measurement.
{"formula": "HfZrPd2", "space_group": "Pmc2_1", "property": "plasma frequency and Fermi velocity", "method": {"name": "r²SCAN", "program": "The DFT code and BoltzTraP2 26.3.1", "known_error": "In our tests on 28 metals, its plasma frequencies missed the measured ones by 13% in the median and were mostly too high, most of all in the magnets Fe and FeSn, at 1.7 and 2.6 times the measured."}, "notes": ["BoltzTraP2 interpolated the bands from 4400 irreducible k-points. The sums over the Fermi surface are at 300 K, without spin–orbit coupling. The plasma frequency is Drude's, unscreened. All electrons are taken to have one mean free path λ, which isn't calculated. Correlations that make electrons heavier are left out."], "caution": "The crystal's structure or ground state is in some doubt; see the notes after the results.", "values": {"plasma_frequency_eV": 2.91, "rms_fermi_velocity_1e5_m_per_s": 2.9, "resistivity_times_mean_free_path_1e-16_ohm_m2": 18.2, "lowest_plasma_frequency_eV": 2.81, "highest_plasma_frequency_eV": 3.08, "resistivity_times_mean_free_path_along_best_axis_1e-16_ohm_m2": 16.4, "resistivity_times_mean_free_path_along_worst_axis_1e-16_ohm_m2": 20.4}, "structure": {"cell": {"a": 4.419, "b": 5.401, "c": 6.285}, "sites": [["Hf", "2a", 0, 0.1038, 0], ["Zr", "2b", 0.5, 0.3974, 0.3545], ["Pd", "2a", 0, 0.4034, 0.6328], ["Pd", "2b", 0.5, 0.0895, 0.7228]], "relaxed_in": "r²SCAN", "starting_structure": "a guess, made by putting other elements into another crystal's structure, and relaxing or resizing it with learned potentials"}, "ground_state": {"method": "r²SCAN", "program": "dft", "energy_above_hull_meV_per_atom": 16, "magnetic_order": "none"}, "notes_on_the_results": {"notes": ["The plasma frequency is 3.08 eV along b, 2.83 along a and 2.81 along c, with a root mean square of 2.91. On their own k-mesh, these sums have 0.72 states per eV and atom at the Fermi level.", "The resistivity times λ is 16.4 × 10⁻¹⁶ Ω m² along b, 18.2 along c and 20.4 along a, with a harmonic mean of 18.2.", "The remaining notes are on the crystal's structure and ground state.", "Another structure of this formula, one from OQMD in space group Amm2, lies 16 meV per atom below the crystal."]}, "run_times": {"this_property": ["r²SCAN single point with band energies (8 atoms, 300 k-points, bands at 96 k-points): 38 s on 4 vCPUs (AMD EPYC).", "r²SCAN single point with band energies, 12 runs (8 atoms, 300 k-points): from 17 s (bands at 240 k-points) to 39 s (bands at 1,100 k-points) on 16 vCPUs (AMD EPYC), summing to 5.8 min.", "BoltzTraP2, band interpolation and Boltzmann transport, 4 runs (8 atoms): from 3 s (6 bands, 96 irreducible k-points) to 14 s (7 bands, 1,584 irreducible k-points) on 4 vCPUs (AMD EPYC), summing to 24 s.", "BoltzTraP2, band interpolation and Boltzmann transport (8 atoms, 7 bands, 4,400 irreducible k-points): 63 s on 32 vCPUs (AMD EPYC).", "Together these used 2.2 vCPU-hours."]}}